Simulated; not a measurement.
{"formula": "Mg2WMoO6", "space_group": "P1", "property": "altermagnetism and spin splitting", "method": {"name": "r²SCAN+U (U = 3 eV on W and 2.7 eV on Mo)", "program": "dft", "known_error": "Its classing of a given order agreed with a second analysis for all 137 antiferromagnets in our tests, so it is as sure as the calculated order and structure."}, "notes": ["In the calculated order, spins are parallel out to 3.77 Å, and opposed in all of the Mo–W pairs at 3.80 Å and in 1/3 at 3.84 Å. The real crystal's pattern can be another.", "The values leave out spin–orbit coupling.", "The remaining notes are on the crystal's structure and ground state.", "The gap in r²SCAN+U may be too narrow, but a U on Mo or W can also open a gap in a crystal that is really a metal.", "The magnetic orders were compared without spin–orbit coupling, which is strong on W, and can change which is lowest.", "r²SCAN+U can choose the wrong magnetic order, or give one to a crystal that really has none.", "With a U, an order of the d orbitals can distort a crystal far more than it really does."], "caution": "The crystal's structure or ground state is in some doubt; see the notes after the results.", "values": {"is_altermagnet": false, "largest_spin_moment_within_a_sphere_μB": 1.72}, "structure": {"cell": {"a": 5.17, "b": 5.216, "c": 5.543, "alpha": 62.27, "beta": 63.04, "gamma": 60.61}, "sites": [["Mg", "1a", 0, 0, 0], ["Mg", "1a", 0.4969, 0.5103, 0.5023], ["W", "1a", 0.2894, 0.3057, 0.1165], ["Mo", "1a", 0.7893, 0.8025, 0.6197], ["O", "1a", 0.0829, 0.3977, 0.8455], ["O", "1a", 0.1894, 0.9181, 0.3247], ["O", "1a", 0.3827, 0.69, 0.8361], ["O", "1a", 0.5445, 0.2054, 0.3306], ["O", "1a", 0.6737, 0.104, 0.8343], ["O", "1a", 0.9032, 0.5827, 0.3191]], "relaxed_in": "r²SCAN+U (U = 3 eV on W and 2.7 eV on Mo)", "starting_structure": "a calculated one from the Materials Project"}, "ground_state": {"method": "r²SCAN+U", "program": "dft", "energy_above_hull_meV_per_atom": 59, "magnetic_order": "antiferromagnetic"}, "notes_on_the_results": {"notes": ["It isn't an altermagnet, since a translation takes one spin's atoms to the other's, which makes the two spins' bands the same at every k-point. None of the orders that were searched is one.", "The remaining notes are on the crystal's structure and ground state.", "The crystal's relaxation began in space group R3 with 10 atoms in the primitive cell, and didn't keep that symmetry.", "An estimate puts this formula's other structure higher. It rests on a stored DFT result in the DFT code's r²SCAN+U+rVV10, shifted by a fit to the scale of the DFT code's r²SCAN+U. Only the shift depends on a structure that a learned potential relaxed.", "The lowest calculated mixture of competing phases rests on the fitted energy of W, with which that metal's compounds are usually off by 0.1 eV for each of its atoms, and seldom by over 0.3. Alloys and other metal-rich compounds of W are left out in r²SCAN+U, and one of them might lower the mixture."]}}